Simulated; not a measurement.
{"material": "amorphous Al₇₈Mg₂₂ oxide", "family": "silicate glasses and oxynitrides", "design": {"base": "Al", "second": "Mg", "second_percent": 22, "third": null, "third_percent": 0, "fourth": null, "fourth_percent": 0, "nitrogen": 0}, "nominal_atomic_percent": {"Al": 32.64, "Mg": 9.21, "O": 58.16}, "method": "One cell of this glass, which learned potentials quenched from the melt and DFT then relaxed. One cell's values scatter about the glass's. Springs kept the hot anions from pairing. So fast a quench leaves more disorder than a real glass has, and the composition may really crystallise or unmix. VASP then calculated the cells in r²SCAN+rVV10 at one k-point, without spin. A cell counts as relaxed if no force is over 0.15 eV/Å. A learned potential proposes how the ions follow a strain or a field, and directions in which it slides are pinned. That can leave one cell's modulus a fifth too high. The moduli are Voigt's averages, an upper bound. Neighbours are counted within 1.32 times the cation's usual distance to its three nearest anions, and their means are over the cations. The mean bond length averages each kind of bond's median. The formation energy is from the elements' crystals and molecules, whose runs had their own cutoff and k-meshes, with no correction. The electrons' responses are plain r²SCAN's. The spectrum is of independent electrons on a finer mesh, with the empty bands raised by HSE06's shift. Tauc's line is fitted where α is 30,000 to 200,000 per cm, and no gap is given where it ends well below the cells' lowest transitions. The index is at 633 nm, from ε∞ in a finite field, with that spectrum's dispersion.", "check_against_measurements": {"summary": "Against measurements on dense films and bulk glasses of oxides and oxynitrides, this method's mean error, and its root-mean-square error in a change, were: density 1% low and 5% (45 cases); Young's modulus 18% low and 21% (29 cases); index 1% high and 3% (34 cases); dielectric constant κ 3% low and 37% (76 cases); Tauc gap 13% low and 23% (31 cases, and 1 with no value). Over amorphous materials of all sorts, they were 1% high and 2% for 50 bond lengths, and 1% high and 13% for 53 coordination numbers. No formation energy or thermal conductivity was compared.", "properties": {"density": {"bar": "met", "least_change_taken_as_resolved": "12%"}, "Young's modulus": {"bar": "missed, with an error in a change of 21% (23% among films), against a bar of 11% and 64% for predicting no change", "least_change_taken_as_resolved": "26%"}, "refractive index": {"bar": "missed, with an error in a change of 4.1% among films, against a bar of 3.5% and 19% for predicting no change", "least_change_taken_as_resolved": "7%"}, "dielectric constant κ": {"bar": "missed, with an error in a change of 37% (45% among films), against a bar of 15% and 90% for predicting no change", "least_change_taken_as_resolved": "57%"}, "Tauc gap": {"bar": "missed, with an error in a change of 23%, against a bar of 9% and 39% for predicting no change", "least_change_taken_as_resolved": "26%"}, "mean bond length": {"bar": "missed, with an error in a change of 2.7% among films, against a bar of 2% and 22% for predicting no change", "least_change_taken_as_resolved": "4%"}, "mean coordination number": {"bar": "missed, with an error in a change of 13% (15% among films), against a bar of 10% and 69% for predicting no change", "least_change_taken_as_resolved": "17%"}}}, "atoms_in_the_cell": {"Al": 32, "Mg": 9, "O": 57}, "density_g_per_cm3": 3.089, "youngs_modulus_gpa": 143.914, "mean_coordination": 4.561, "mean_bond_length_angstrom": 1.854, "formation_energy_ev_per_atom": -3.181, "static_dielectric_constant": 9.193, "refractive_index": 1.67, "tauc_gap_ev": 5.173, "bulk_modulus_gpa": 107.72, "shear_modulus_gpa": 56.334, "electronic_dielectric_constant": 2.746, "hse06_gap_between_levels_at_gamma_ev": 5.114, "failures": [], "structure_from_the_learned_potential": {"cubic_cell_side_angstrom": 10.236, "positions_angstrom": {"Al": [[5.562, 9.103, 0.258], [3.896, 7.098, 8.458], [9.589, 2.777, 0.325], [6.917, 4.236, 1.554], [5.592, 4.401, 7.295], [5.826, 1.061, 6.838], [8.233, 5.014, 6.658], [3.424, 9.264, 6.227], [8.887, 8.346, 0.507], [5.368, 8.199, 4.435], [5.239, 1.805, 1.296], [1.928, 4.648, 9.767], [6.93, 2.892, 9.039], [9.254, 7.463, 8.17], [1.882, 1.439, 5.615], [7.858, 8.144, 5.47], [2.067, 1.236, 0.979], [2.619, 4.051, 7.321], [0.194, 3.857, 5.001], [8.576, 0.468, 8.53], [1.317, 8.725, 2.34], [4.72, 4.726, 10.106], [6.024, 5.138, 4.373], [3.395, 7.155, 1.115], [3.77, 3.504, 4.611], [8.874, 5.89, 3.522], [6.576, 1.995, 3.764], [0.503, 8.851, 5.382], [9.364, 5.709, 0.671], [0.945, 1.828, 8.358], [6.421, 8.668, 7.651], [1.011, 6.305, 6.899]], "Mg": [[3.89, 1.537, 8.802], [1.659, 5.193, 2.447], [7.271, 9.929, 2.72], [1.292, 8.911, 9.383], [2.945, 6.636, 4.459], [10.125, 1.025, 3.149], [3.69, 0.401, 3.294], [6.569, 7.082, 2.045], [8.765, 1.438, 5.606]], "O": [[7.334, 4.289, 8.112], [8.851, 6.816, 1.99], [5.735, 3.254, 0.056], [6.978, 8.293, 3.692], [6.096, 8.725, 5.937], [2.391, 10.059, 1.959], [0.393, 1.832, 1.412], [7.281, 5.147, 3.124], [6.982, 0.132, 7.865], [0.317, 8.692, 0.925], [4.87, 5.552, 8.517], [9.764, 1.239, 7.518], [1.904, 0.747, 9.452], [6.523, 5.215, 6.027], [2.845, 4.717, 3.84], [3.492, 2.149, 1.457], [0.768, 5.235, 0.719], [9.597, 5.834, 7.422], [6.705, 1.517, 5.468], [8.544, 4.147, 0.782], [8.566, 6.572, 5.062], [3.279, 5.384, 0.686], [2.144, 5.611, 8.226], [5.152, 0.555, 0.005], [1.344, 4.589, 6.13], [4.283, 0.286, 7.132], [2.918, 7.816, 9.786], [8.816, 6.854, 9.763], [4.968, 6.525, 4.105], [5.955, 5.559, 0.932], [8.253, 1.153, 3.546], [1.782, 9.972, 6.035], [8.851, 3.644, 5.719], [5.55, 0.697, 2.856], [6.691, 2.618, 2.089], [0.582, 3.246, 9.349], [8.268, 1.86, 9.66], [3.84, 9.041, 4.492], [0.678, 7.933, 7.768], [0.459, 9.406, 3.672], [2.12, 2.279, 7.147], [5.609, 2.504, 7.859], [4.851, 8.067, 1.511], [7.769, 7.664, 7.297], [4.065, 4.094, 6.314], [0.478, 2.065, 4.758], [9.134, 9.224, 9.169], [10.232, 4.792, 3.505], [7.271, 8.957, 0.982], [3.237, 3.533, 9.094], [3.577, 7.659, 6.855], [1.252, 7.232, 5.34], [5.39, 8.216, 8.956], [9.078, 9.398, 5.706], [5.447, 3.49, 4.1], [2.253, 7.212, 2.494], [3.23, 1.826, 4.593]]}}, "structure_relaxed_by_dft": {"cubic_cell_side_angstrom": 10.234, "positions_angstrom": {"Al": [[5.562, 9.105, 0.264], [3.9, 7.093, 8.459], [9.587, 2.782, 0.326], [6.912, 4.239, 1.55], [5.594, 4.408, 7.29], [5.82, 1.073, 6.838], [8.23, 5.022, 6.646], [3.42, 9.261, 6.228], [8.886, 8.345, 0.507], [5.361, 8.191, 4.433], [5.244, 1.81, 1.302], [1.928, 4.645, 9.759], [6.934, 2.898, 9.039], [9.247, 7.456, 8.171], [1.883, 1.435, 5.62], [7.855, 8.135, 5.471], [2.07, 1.243, 0.982], [2.62, 4.049, 7.317], [0.196, 3.856, 4.995], [8.569, 0.466, 8.524], [1.317, 8.725, 2.341], [4.711, 4.715, 10.101], [6.018, 5.136, 4.368], [3.397, 7.149, 1.12], [3.771, 3.496, 4.607], [8.87, 5.89, 3.523], [6.58, 1.998, 3.767], [0.501, 8.848, 5.381], [9.364, 5.709, 0.676], [0.942, 1.826, 8.354], [6.412, 8.673, 7.647], [1.013, 6.305, 6.903]], "Mg": [[3.893, 1.541, 8.802], [1.664, 5.18, 2.438], [7.275, 9.916, 2.734], [1.293, 8.91, 9.383], [2.932, 6.622, 4.45], [10.127, 1.027, 3.151], [3.692, 0.397, 3.291], [6.57, 7.081, 2.035], [8.768, 1.44, 5.598]], "O": [[7.335, 4.29, 8.103], [8.853, 6.819, 1.993], [5.739, 3.253, 0.056], [6.975, 8.273, 3.692], [6.094, 8.727, 5.929], [2.395, 10.056, 1.954], [0.399, 1.84, 1.415], [7.275, 5.156, 3.12], [6.975, 0.139, 7.858], [0.314, 8.702, 0.927], [4.871, 5.551, 8.517], [9.76, 1.237, 7.512], [1.901, 0.749, 9.456], [6.52, 5.219, 6.02], [2.852, 4.709, 3.824], [3.496, 2.154, 1.459], [0.77, 5.232, 0.712], [9.596, 5.83, 7.42], [6.71, 1.528, 5.472], [8.54, 4.15, 0.783], [8.561, 6.562, 5.068], [3.275, 5.385, 0.684], [2.146, 5.607, 8.219], [5.157, 0.56, 0.011], [1.345, 4.585, 6.124], [4.277, 0.292, 7.13], [2.917, 7.807, 9.788], [8.815, 6.85, 9.765], [4.954, 6.519, 4.111], [5.939, 5.557, 0.938], [8.257, 1.152, 3.543], [1.781, 9.968, 6.035], [8.843, 3.65, 5.699], [5.552, 0.695, 2.863], [6.687, 2.625, 2.094], [0.584, 3.243, 9.349], [8.271, 1.862, 9.654], [3.834, 9.04, 4.491], [0.676, 7.924, 7.783], [0.466, 9.408, 3.674], [2.121, 2.279, 7.149], [5.607, 2.511, 7.859], [4.85, 8.067, 1.517], [7.761, 7.664, 7.299], [4.068, 4.091, 6.311], [0.481, 2.064, 4.761], [9.121, 9.22, 9.166], [10.231, 4.791, 3.496], [7.267, 8.943, 0.988], [3.243, 3.532, 9.094], [3.585, 7.658, 6.858], [1.254, 7.231, 5.343], [5.388, 8.221, 8.959], [9.075, 9.393, 5.698], [5.448, 3.486, 4.099], [2.248, 7.208, 2.491], [3.229, 1.818, 4.595]]}}, "run_times": ["melt and quench on the learned potential PET-MAD-S 1.6 (with VASP's single points, to correct its pressure), 6 runs (98 atoms): 5,177 to 6,874 s each on 4 vCPUs (AMD EPYC).", "r²SCAN+rVV10 relaxation in VASP, 6 runs (98 atoms): 170 to 338 s each on 16 vCPUs (AMD EPYC, Intel Xeon).", "r²SCAN response to a field in VASP, 4 runs (98 atoms): 381 to 921 s each on 16 vCPUs (AMD EPYC, Intel Xeon).", "r²SCAN+rVV10 force constants in VASP, 4 runs (98 atoms): 360 to 636 s each on 16 vCPUs (AMD EPYC, Intel Xeon).", "r²SCAN+rVV10 elastic constants in VASP, 6 runs (98 atoms): 518 to 887 s each on 16 vCPUs (AMD EPYC, Intel Xeon).", "HSE06 levels in VASP, 4 runs (98 atoms): 91 to 111 s each on 16 vCPUs (AMD EPYC, Intel Xeon).", "r²SCAN optical spectrum in VASP, 4 runs (98 atoms): 332 to 434 s each on 16 vCPUs (AMD EPYC)."]}